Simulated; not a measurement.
{"formula": "MgRuAs", "space_group": "Pnma", "property": "plasma frequency and Fermi velocity", "method": {"name": "r²SCAN", "program": "The DFT code and BoltzTraP2 26.3.1", "known_error": "In our tests on 28 metals, its plasma frequencies missed the measured ones by 13% in the median and were mostly too high, most of all in the magnets Fe and FeSn, at 1.7 and 2.6 times the measured."}, "notes": ["BoltzTraP2 interpolated the bands from 192 irreducible k-points. The sums over the Fermi surface are at 300 K, without spin–orbit coupling. The plasma frequency is Drude's, unscreened. All electrons are taken to have one mean free path λ, which isn't calculated. Correlations that make electrons heavier are left out."], "values": {"plasma_frequency_eV": 3.36, "rms_fermi_velocity_1e5_m_per_s": 3.99, "resistivity_times_mean_free_path_1e-16_ohm_m2": 18.5, "lowest_plasma_frequency_eV": 2.67, "highest_plasma_frequency_eV": 4.42, "resistivity_times_mean_free_path_along_best_axis_1e-16_ohm_m2": 10.8, "resistivity_times_mean_free_path_along_worst_axis_1e-16_ohm_m2": 32.0}, "structure": {"cell": {"a": 6.636, "b": 4.058, "c": 7.176}, "sites": [["Mg", "4c", 0.0157, 0.25, 0.1665], ["Ru", "4c", 0.1516, 0.25, 0.5424], ["As", "4c", 0.2904, 0.25, 0.8638]], "relaxed_in": "r²SCAN", "starting_structure": "a calculated one from the Alexandria database"}, "ground_state": {"method": "r²SCAN", "program": "dft", "energy_above_hull_meV_per_atom": 56, "magnetic_order": "none"}, "notes_on_the_results": {"notes": ["The plasma frequency is 4.42 eV along b, 2.68 along c and 2.67 along a, with a root mean square of 3.36. On their own k-mesh, these sums have 0.44 states per eV and atom at the Fermi level.", "The resistivity times λ is 10.8 × 10⁻¹⁶ Ω m² along b, 26.4 along a and 32.0 along c, with a harmonic mean of 18.5."]}, "run_times": {"this_property": ["r²SCAN single point with band energies, 3 runs (12 atoms, 224 k-points): from 12 s (bands at 81 k-points) to 17 s (bands at 320 k-points) on 16 vCPUs (AMD EPYC), summing to 41 s.", "BoltzTraP2, band interpolation and Boltzmann transport, 2 runs (12 atoms): 3 s (4 bands, 81 irreducible k-points) and 3 s (5 bands, 192 irreducible k-points) on 4 vCPUs (AMD EPYC).", "Together these used 11 vCPU-minutes."]}}